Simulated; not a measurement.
{"property": "how strain changes a hop's barrier", "host": "hexagonal La2O3", "formula": "La2O3", "defect": "an interstitial Zn", "symbol": "Zn_i", "method": "Plane-wave PAW DFT, in a supercell of 120 sites with one k-point away from Γ, Gaussian smearing of 0.01 eV and no symmetry, at 0 K and without vibrations, dispersion or spin–orbit coupling. The starts are the lowest form and the highest saddle of the lowest path for long-range travel that a search with elastic bands had found in r²SCAN, without strain and with an older build. r²SCAN relaxed the atoms to 0.005 eV/Å without strain, and to 0.01 at each strain of the series. The saddle, to twice those forces, came from a minimum-mode search that tested its curvature and order once but not its ends, and was mostly followed by relaxations across that mode and our own Newton steps along it. HSE06 and PBEsol each moved the atoms again, without strain. Each method has its own lattice and elastic constants, and its cutoff's middle is 570 eV in r²SCAN, 510 eV in HSE06 and 510 eV in PBEsol. Each relaxed cell was searched for lower electronic states. A strained one starts from the unstrained structure and magnetic order, so another form may come lower under strain. Dipoles come from the stress less the perfect supercell's, averaged over the defect's own symmetry.", "known_error": "This kind missed its check against measurements. The main methods missed five measured migration volumes, all small, by 93% of their mean size on average. Only one was in a host with a gap, germanium, where r²SCAN has the right sign but over twice the size. No saddle's anisotropy was checked. A migration volume can depend on the supercell's size, mostly in oxides and Ge. In r²SCAN a larger supercell changed 13 of 77 migration volumes by over 10% and 0.5 Å³, with a median of 19% among those. Ten of them were among the 32 in oxides, and two among the five in Ge.", "definitions": "Strain and stress are positive in tension. The conventional cell's a lies along x and its b in the plane of x and y, and tensors are listed as xx, yy, zz, yz, xz and xy. The elastic dipole is minus the formation energy's slope in the strain, with the atoms' chemical potentials fixed. The relaxation volume is that energy's slope in the pressure, where 1 Å³ is 6.24 meV/GPa. It's the crystal's change of volume at a fixed number of sites. An atom's listed neighbours are only its nearest, and may leave out bonds that are over about a tenth longer. The barrier is the saddle's energy over the lowest form's, which needn't lie beside it, and leaves out the defect's formation. The migration dipole is the saddle's less the mean over the lowest form's orientations, and a positive migration volume means that pressure raises the barrier. Under biaxial strain the crystal is a film on the named plane with a free face, and under uniaxial stress a bar along the named direction with free sides, both by linear elasticity. Slopes are for the printed orientation under each equivalent plane or direction. The series takes at each sign the one that lowers the energy most, as if the defect could turn, and does so for the form and the saddle separately, so it gives the easiest copy of this hop, which needn't be enough for long-range travel. The barrier's slopes hold only while a strain splits the lowest form's orientations by less than kT.", "notes": ["This charge needn't be the stable one at a given Fermi level.", "Without strain, one such path runs only within one plane, or any equivalent one, and the search found none as low that spreads further.", "At a biaxial strain of -2% in r²SCAN, the lowest form may have changed its form, as an atom moved 0.37 Å."], "host_crystal": {"space_group": "P-3m1", "a_b_c_Å": {"r²SCAN": [3.935, 3.935, 6.127], "HSE06": [3.919, 3.919, 6.139], "PBEsol": [3.906, 3.906, 6.041]}, "volume_per_atom_Å3": {"r²SCAN": 16.43, "HSE06": 16.33, "PBEsol": 15.97}, "bulk_modulus_GPa": {"r²SCAN": 116, "HSE06": 117, "PBEsol": 117}, "elastic_constants_in_r²SCAN_GPa": {"C11": 212, "C12": 127, "C13": 85, "C14": 31, "C24": -31, "C33": 134, "C44": 64, "C56": 31, "C66": 43}, "band_gap_eV": {"r²SCAN": 4.23, "HSE06": 5.28, "PBEsol": 3.77}, "gap_under_pressure_meV_per_GPa": {"r²SCAN": 1.8, "HSE06": 5.2, "PBEsol": 2.1}}, "lowest_form": {"charge": 0, "net_spin_μB": 0, "structure_in_r²SCAN": {"point_group_within_0.1_Å": "m", "in_words": "One Zn lies between the sites, with 1 O at 2.14 Å, 2 O at 2.31 to 2.33 Å and 6 La at 2.74 to 3.00 Å.", "nearest_atoms_Å": ["Zn 0.00 0.00 0.00", "O 0.01 1.93 0.91", "O -1.95 0.84 -0.91", "O 1.97 0.85 -0.92", "La 0.01 2.13 -1.73", "La -2.07 0.80 1.68", "La 2.08 0.80 1.67", "La -1.96 -1.52 -1.50", "La 1.98 -1.52 -1.50", "La 0.01 -2.58 1.53"]}, "Bader_charges_and_volumes_in_r²SCAN": "Zn +0.22 e and 13.2 Å³; the perfect host's La +2.09 e and 18.8 Å³; the perfect host's O -1.39 e and 14.8 Å³", "elastic_dipole_eV": {"r²SCAN": [11.1, 12.5, 7.2, -1.0, 0.0, 0.0], "HSE06": [11.7, 13.3, 7.9, -1.0, 0.0, 0.0], "PBEsol": [11.3, 11.7, 5.4, -0.1, 0.0, 0.0]}, "relaxation_volume_Å3": {"r²SCAN": 12.3, "HSE06": 13.2, "PBEsol": 10.3}}, "saddle": {"charge": 0, "net_spin_μB": 0, "structure_in_r²SCAN": {"point_group_within_0.1_Å": "1", "in_words": "One Zn has 1 O at 1.93 Å and 2 La at 2.62 to 2.75 Å, and lies 0.81 Å from a site of O, which in the perfect crystal has 4 neighbours at a mean 2.39 Å. One O lies between the sites, with 4 La at 2.32 to 2.43 Å and 1 O at 2.74 Å. One O lies between the sites, with 1 Zn at 1.93 Å, 3 La at 2.40 to 2.47 Å and 1 La at 2.63 Å. A site of O, which in the perfect crystal has 4 neighbours at a mean 2.39 Å, is empty, with 2 La at 2.35 Å, 1 La at 2.72 Å and 1 La at 3.01 Å from its middle. The host's other largest moves are La by 0.76 Å, La by 0.60 Å, O by 0.43 Å and O by 0.43 Å.", "nearest_atoms_Å": ["O 0.97 -0.57 -2.06", "O -1.18 0.70 2.29", "Zn -0.67 0.37 0.46", "La 2.84 0.61 -1.35", "La 0.86 -2.77 -1.34", "La 0.97 -0.57 -4.43", "La -1.12 3.06 1.88", "La -3.22 -0.53 1.89", "La -1.14 0.64 -2.10", "La -1.11 0.62 4.76", "La 1.10 -0.61 2.32", "O 3.21 -1.82 -2.99", "O -3.44 1.93 3.37"]}, "Bader_charges_and_volumes_in_r²SCAN": "Zn +0.13 e and 19.7 Å³; O -1.36 e and 12.6 Å³; O -1.35 e and 12.0 Å³", "elastic_dipole_eV": {"r²SCAN": [21.5, 15.6, 29.7, -0.5, -0.5, -3.6], "HSE06": [22.2, 17.2, 30.4, -0.1, 0.1, -4.4], "PBEsol": [20.8, 15.2, 30.0, -1.0, 0.4, -3.2]}, "relaxation_volume_Å3": {"r²SCAN": 35.4, "HSE06": 36.0, "PBEsol": 35.4}}, "hop": {"largest_moves_between_its_ends": "Zn by (1.6, 2.8, 0.0) Å", "barrier_eV": {"r²SCAN": 1.01, "HSE06": 0.82, "PBEsol": 1.3}, "migration_dipole_eV": {"r²SCAN": [9.7, 3.8, 22.5, -0.5, -0.5, -3.6], "HSE06": [9.7, 4.7, 22.5, -0.1, 0.1, -4.4], "PBEsol": [9.4, 3.7, 24.6, -1.0, 0.4, -3.2]}, "migration_volume_Å3": {"r²SCAN": 23.1, "HSE06": 22.7, "PBEsol": 25.1}, "slopes_of_the_barrier": {"meV_per_%_of_biaxial_strain": {"(0 0 1)": {"r²SCAN": 151, "HSE06": 127, "PBEsol": 188}}, "meV_per_%_of_strain_under_uniaxial_stress": {"[1 0 0]": {"r²SCAN": -23, "HSE06": -21, "PBEsol": -15}, "[1 1 0]": {"r²SCAN": 102, "HSE06": 106, "PBEsol": 110}, "[0 1 0]": {"r²SCAN": 8, "HSE06": -21, "PBEsol": 16}}}, "classical_rates_with_an_assumed_prefactor_of_1e13_per_s": {"at_400_°C": {"log10_of_hops_per_s": {"r²SCAN": 5.5, "HSE06": 6.9, "PBEsol": 3.3}, "factor_at_1_GPa_of_pressure": {"r²SCAN": 0.083, "HSE06": 0.087, "PBEsol": 0.068}, "range_of_the_methods_in_decades": 3.6}}}, "agreement_of_the_methods": "Each of the defect's volumes and slopes has 3 methods. Of the 7 that aren't close to zero, they differ on the sign of 1 (the uniaxial slope for the barrier on [0 1 0]), and their range is a median 22% of the largest size.", "series_in_r²SCAN": {"hydrostatic_pressure": {"volume_change_%": [-1.5, 0.0, 1.5], "pressure_GPa": [1.79, 0.0, -1.68], "lowest_form": {"change_in_formation_energy_meV": [132, 0, -136], "mean_distance_from_Zn_to_its_3_nearest_O_Å": [2.265, 2.261, 2.26]}, "saddle": {"change_in_formation_energy_meV": [391, 0, -379], "mean_distance_from_Zn_to_its_1_nearest_O_Å": [1.923, 1.931, 1.939]}, "barrier_eV": [1.267, 1.008, 0.765]}, "biaxial_strain_on_(0 0 1)": {"strain_%": [-2.0, -1.0, 0.0, 1.0, 2.0], "stress_GPa": [-5.02, -2.41, 0.0, 2.2, 4.2], "volume_change_per_unit_strain": 0.73, "lowest_form": {"change_in_formation_energy_meV": [227, 136, 0, -150, -314], "mean_distance_from_Zn_to_its_3_nearest_O_Å": [2.093, 2.216, 2.261, 2.299, 2.346]}, "saddle": {"change_in_formation_energy_meV": [-80, -24, 0, -10, -64], "mean_distance_from_Zn_to_its_1_nearest_O_Å": [1.968, 1.951, 1.931, 1.91, 1.889]}, "barrier_eV": [0.7, 0.848, 1.008, 1.148, 1.258]}, "uniaxial_stress_along_[1 0 0]_unless_another_is_named": {"strain_%": [-1.0, 0.0, 1.0], "stress_GPa": [-0.89, 0.0, 0.87], "volume_change_per_unit_strain": 0.14, "lowest_form": {"direction": ["[1 0 0]", null, "[1 1 0]"], "change_in_formation_energy_meV": [22, 0, -31], "mean_distance_from_Zn_to_its_3_nearest_O_Å": [2.228, 2.261, 2.267]}, "saddle": {"direction": ["[1 1 0]", null, "[1 0 0]"], "change_in_formation_energy_meV": [-81, 0, -60], "mean_distance_from_Zn_to_its_1_nearest_O_Å": [1.933, 1.931, 1.929]}, "barrier_eV": [0.905, 1.008, 0.979]}}, "run_times": ["r²SCAN relaxation and search for lower states of the perfect supercell, in the DFT code (120 atoms): 177 s on 8 vCPUs (AMD EPYC).", "r²SCAN relaxation and search for lower states, in the DFT code (121 atoms): 335 s on 8 vCPUs (AMD EPYC).", "r²SCAN relaxations and searches for lower states under strain of the perfect supercell, in the DFT code, 4 runs (120 atoms): 315 to 698 s each on 8 vCPUs (AMD EPYC).", "r²SCAN relaxations and searches for lower states under strain, in the DFT code (121 atoms): 1,675 s on 8 vCPUs (AMD EPYC).", "r²SCAN saddle search and search for lower states, in the DFT code (121 atoms): 1,398 s on 8 vCPUs (Intel Xeon).", "r²SCAN saddle searches and searches for lower states under strain, in the DFT code (121 atoms): 2,211 s on 8 vCPUs (Intel Xeon).", "HSE06 relaxation and search for lower states of the perfect supercell, in the DFT code (120 atoms): 48 s on one H200.", "HSE06 relaxation and search for lower states, in the DFT code (121 atoms): 34 s on one H100.", "HSE06 saddle search and search for lower states, in the DFT code (121 atoms): 43 s on one H100.", "PBEsol relaxation and search for lower states of the perfect supercell, in the DFT code (120 atoms): 154 s on 8 vCPUs (AMD EPYC).", "PBEsol relaxation and search for lower states, in the DFT code (121 atoms): 223 s on 8 vCPUs (Intel Xeon).", "PBEsol saddle search and search for lower states, in the DFT code (121 atoms): 233 s on 8 vCPUs (Intel Xeon)."]}